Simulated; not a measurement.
{"formula": "Zn(C2NF3)2(AsF6)2", "space_group": "P2_1/c", "property": "electric field gradients and quadrupole couplings", "method": {"name": "r²SCAN+rVV10", "program": "dft", "known_error": "In our tests on 74 crystals, 83 quadrupole couplings of various elements lay typically 10% from the measured ones, and within 25% four times in five, though small ones can be far off."}, "notes": ["The gradients are for atoms at rest. Vzz is the tensor's principal value of largest size. A coupling is the size of eQVzz/h, for the isotope's tabulated quadrupole moment Q (Stone, IAEA, INDC(NDS)-0833, 2021). A site's number counts its element's sites in the structure's order.", "The remaining notes are on the crystal's structure and ground state.", "The gap of a halide in r²SCAN+rVV10 is typically 25 to 35% too narrow, by our tests."], "structure": {"cell": {"a": 10.945, "b": 6.428, "c": 10.304, "beta": 103.04}, "sites": [["Zn", "2a", 0, 0, 0], ["C", "4e", 0.2604, 0.2073, 0.0823], ["C", "4e", 0.3954, 0.2395, 0.6378], ["As", "4e", 0.1912, 0.7544, 0.2989], ["N", "4e", 0.1594, 0.1581, 0.0385], ["F", "4e", 0.0546, 0.688, 0.3583], ["F", "4e", 0.0869, 0.7227, 0.6384], ["F", "4e", 0.1628, 0.4887, 0.8278], ["F", "4e", 0.2065, 0.4951, 0.263], ["F", "4e", 0.2823, 0.7233, 0.4562], ["F", "4e", 0.3165, 0.6786, 0.7326], ["F", "4e", 0.4189, 0.0513, 0.5976], ["F", "4e", 0.4193, 0.2461, 0.7695], ["F", "4e", 0.4655, 0.1217, 0.093]], "relaxed_in": "r²SCAN+rVV10", "starting_structure": "a calculated one from the Materials Cloud three-dimensional crystals database, as copied in the data set Massive Atomic Diversity"}, "values": {"sites": {"Zn": {"Vzz_1e21_V_per_m2": -8.31, "asymmetry": 0.16, "isotope": "67Zn", "quadrupole_coupling_size_MHz": 24.5, "highest_NQR_line_MHz": 7.32}, "C1": {"Vzz_1e21_V_per_m2": -3.57, "asymmetry": 0.03}, "C2": {"Vzz_1e21_V_per_m2": -1.37, "asymmetry": 0.03}, "As": {"Vzz_1e21_V_per_m2": -4.24, "asymmetry": 0.42, "Vzz_axis": "towards a neighbouring F", "isotope": "75As", "quadrupole_coupling_size_MHz": 31.9, "highest_NQR_line_MHz": 16.4}, "N": {"Vzz_1e21_V_per_m2": -5.58, "asymmetry": 0.06, "isotope": "14N", "quadrupole_coupling_size_MHz": 2.76, "highest_NQR_line_MHz": 2.11}, "F1": {"Vzz_1e21_V_per_m2": 19.0, "asymmetry": 0.16}, "F2": {"Vzz_1e21_V_per_m2": 19.1, "asymmetry": 0.13}, "F3": {"Vzz_1e21_V_per_m2": 20.6, "asymmetry": 0.01}, "F4": {"Vzz_1e21_V_per_m2": 20.6, "asymmetry": 0.04}, "F5": {"Vzz_1e21_V_per_m2": 20.3, "asymmetry": 0.02}, "F6": {"Vzz_1e21_V_per_m2": 20.2, "asymmetry": 0.03}, "F7": {"Vzz_1e21_V_per_m2": 28.3, "asymmetry": 0.01}, "F8": {"Vzz_1e21_V_per_m2": 28.6, "asymmetry": 0.02}, "F9": {"Vzz_1e21_V_per_m2": 28.3, "asymmetry": 0.01}}}, "ground_state": {"method": "r²SCAN+rVV10", "program": "dft", "energy_above_hull_meV_per_atom": 150, "magnetic_order": "none"}, "notes_on_the_results": {"notes": ["By Löwdin's projections, As's p orbital along the axis of Vzz holds 0.56 electrons, and the two across it 0.56 each on average. These counts move charge from anions to cations, so they compare only between sites with like neighbours, and to about 0.03 electron. In our tests an imbalance of under 0.2 electron followed the gradient poorly."]}, "run_times": {"this_property": ["r²SCAN+rVV10 single point with electric field gradients (54 atoms, 54 k-points): 30 s on 16 vCPUs (AMD EPYC).", "r²SCAN+rVV10 single point (54 atoms, 54 k-points): 39 s on 16 vCPUs (AMD EPYC).", "Together these used 18 vCPU-minutes."]}}